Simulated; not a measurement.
{"formula": "Sr2Pd3PtGe4", "space_group": "P-4m2", "property": "relaxed structure and formation energy", "method": {"name": "r²SCAN", "program": "dft", "known_error": "On alloys and other crystals with few anions or none in our tests, it missed measured formation enthalpies by 0.05 eV per atom and volumes by 1.5% on average. Its competing phases and elements may have used any of our builds. Put on one zero, their energies agreed within 0.13 meV per atom in nine of ten, but about one magnetic run in fifty ended in another state."}, "notes": ["A learned potential took the relaxation's first steps, and DFT finished it. No distortion of lower symmetry was looked for, except any that an order of spins or orbitals brings, so the crystal may be unstable against one.", "The values with spin–orbit coupling rest on a further run, with no atom moved. All the others leave it out.", "The hull is built from a list of measured and predicted phases of these elements, in the same method. Most of those were relaxed by a learned potential and then loosely by DFT, which in a few left the potential's cell as it was.", "In our tests the cohesive energies of 22 transition metals missed by 0.4 eV per atom on average, and a compound carries its elements' errors in proportion.", "The states at the Fermi level are averaged over about 0.1 eV.", "A label such as Pd1 counts that element's sites, in the structure's order.", "The formation energy is relative to fcc Sr (ferromagnetic in r²SCAN, unlike the real metal; the moments lower that metal by about 8 meV per Sr atom), fcc Pd (ferromagnetic in r²SCAN, unlike the real metal; the moments lower that metal by about 10 meV per Pd atom), fcc Pt and diamond Ge.", "Our list of phases has no other structure of this formula, so none was compared."], "values": {"formation_energy_eV_per_atom": -0.739, "energy_above_hull_meV_per_atom": 31, "cohesive_energy_eV_per_atom": 4.45, "band_gap_eV": 0.0, "states_at_fermi_level_per_eV_per_atom": 0.44, "unenhanced_sommerfeld_coefficient_mJ_per_K2_per_mol_of_atoms": 1.03, "density_g_per_cm3": 8.24, "volume_Å3_per_atom": 19.76, "magnetic_order": "none", "formation_energy_with_spin_orbit_eV_per_atom": -0.731, "band_gap_with_spin_orbit_eV": 0.0, "states_at_fermi_level_with_spin_orbit_per_eV_per_atom": 0.44, "dimensions_of_bonding": 3, "is_polar": false, "nearest_neighbours_Å": {"Pd–Ge": 2.53, "Pt–Ge": 2.53, "Sr–Pd": 3.33}, "neighbours": {"Sr": "6 Pd (4 at 3.33 and 2 at 3.41 Å), 8 Ge (4 at 3.36 and 4 at 3.37 Å) and 2 Pt at 3.41 Å [1 more Ge at 3.88 Å]", "Pd1": "4 Ge at 2.53 Å, 4 Pt at 3.10 Å and 4 Sr at 3.41 Å", "Pd2": "5 Ge at 2.56 Å and 4 Sr at 3.33 Å", "Pt": "4 Ge at 2.53 Å, 4 Pd at 3.10 Å and 4 Sr at 3.41 Å", "Ge1 and Ge2": "4 Pd at 2.56 Å, 4 Ge at 3.10 Å and 4 Sr at 3.36 Å", "Ge3": "3 Pd (2 at 2.53 and 1 at 2.56 Å), 2 Pt at 2.53 Å and 4 Sr at 3.37 Å [1 more Sr at 3.88 Å]"}, "lowest_mixture_of_other_formulas": [{"formula": "SrPd2Ge2", "space_group": "I4/mmm", "share_of_atoms": 0.5, "formation_energy_eV_per_atom": -0.731, "structure_is_from": "the Materials Project"}, {"formula": "SrPdPtGe2", "space_group": "P4/nmm", "share_of_atoms": 0.5, "formation_energy_eV_per_atom": -0.809, "structure_is_by_analogy": true}], "energy_above_that_mixture_meV_per_atom": 31}, "structure": {"cell": {"a": 4.378, "c": 10.309}, "sites": [["Sr", "2g", 0, 0.5, 0.2532], ["Pd", "1a", 0, 0, 0], ["Pd", "2g", 0, 0.5, 0.6281], ["Pt", "1b", 0.5, 0.5, 0], ["Ge", "1c", 0.5, 0.5, 0.5], ["Ge", "1d", 0, 0, 0.5], ["Ge", "2g", 0, 0.5, 0.8765]], "relaxed_in": "r²SCAN", "before_relaxation": {"source": "a calculated one from the Alexandria database", "space_group": "P-4m2", "cell": {"a": 4.396, "c": 10.462}, "sites": [["Sr", "2g", 0, 0.5, 0.2534], ["Pd", "1a", 0, 0, 0], ["Pd", "2g", 0, 0.5, 0.6303], ["Pt", "1b", 0.5, 0.5, 0], ["Ge", "1c", 0.5, 0.5, 0.5], ["Ge", "1d", 0, 0, 0.5], ["Ge", "2g", 0, 0.5, 0.8751]]}}, "notes_on_the_results": {"notes": ["No lower state came from starting with parallel spins."]}, "run_times": {"relaxation_and_ground_state": ["The learned potential PET-MAD, first guess at the structure, which DFT may not use (10 atoms): 15 s on 4 vCPUs (AMD EPYC).", "r²SCAN single point, 5 runs (10 atoms): from 18 s (192 k-points, light settings) to 33 s (192 k-points, spin-polarised, light settings) on 4 vCPUs (AMD EPYC), summing to 2.1 min.", "r²SCAN relaxation, 2 runs (10 atoms): 15 s (196 k-points, 6 steps) and 17 s (432 k-points, 4 steps) on 16 vCPUs (AMD EPYC).", "r²SCAN single point with band energies (10 atoms, 256 k-points, bands at 115 k-points): 16 s on 16 vCPUs (AMD EPYC).", "r²SCAN single point with density of states (10 atoms, 147 k-points, 1,176-point k-mesh for the density of states): 14 s on 16 vCPUs (AMD EPYC).", "r²SCAN+SOC single point with density of states (10 atoms, 147 k-points, 1,176-point k-mesh for the density of states): 52 s on 16 vCPUs (AMD EPYC).", "Together these used 40 vCPU-minutes."]}}